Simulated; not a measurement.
{"material": "Mo₃Si on InGaP₂(001)", "family": "semiconductors under one contact", "design": {"semiconductor": "InGaP2", "face": "(001)", "contact": "Mo3Si"}, "name": "Mo₃Si on InGaP₂(001)", "semiconductor": "InGaP2", "semiconductor_face": "(001)", "contact": "Mo3Si", "contact_structure": "A15", "contact_space_group": "Pm-3n", "spin": "none, so any magnetic order is left out", "terminating_element": null, "segregated_element": null, "method": "Periodic cells of alternating semiconductor and contact, each with two interfaces and its own orientation of the contact, which takes the strain. The learned potential PET-MAD chose each cell's endings and arrangement. Our DFT code then relaxed all but the semiconductor's middle in r²SCAN (PAW, 480 eV). A barrier joins r²SCAN's Fermi level to the bulk's HSE06 band edges through the electrostatic potential in that middle, with spin–orbit coupling in the valence edge. It and the interface energy are means of the cell's two interfaces. The interface energy is against the bulk semiconductor and the strained contact, whose strain energy is the learned potential's, at the chemical potentials given, which are in the middle of any range that is left free, and against the pure element for any added atoms. That with no reservoir has each cell at the potentials that favour it least, of those that the two crystals allow with the difference between the two mixed elements held as given. A relaxation has settled once its forces are under 0.12 eV/Å and the next step promises under 0.03 eV, or once they are under 0.35 eV/Å and two steps have gained under 0.03 eV.", "check_against_measurements": {"summary": "The calculated electron barriers were compared with 84 published values, for cleanly laid metals and a few silicides on 16 semiconductors, and their difference between two semiconductors under one contact was 0.42 eV off (root mean square), or 0.38 eV without two partly finished cases. Diamond, SiC, GaN and ZnO were then set aside, as their barriers had been 0.6 to 1.2 eV off in separate checks of changing the contact, and on the other eleven it was 0.30 eV off, against 0.58 eV for predicting none, with barriers that were 0.16 eV too low on average, and nearly 0.4 eV on ZnS, ZnTe and CdTe. The difference between two contacts on one III–V crystal was worse than predicting none, and so was that between two nitrides or other such compounds on Si or Ge. On Ge, counting a later comparison, six of the seven contacts that were calculated under 0.35 eV measure 0.49 to 0.60. The ordered alloys, InAs, GaSb, AlSb, AlP, BP, BAs, BeTe, CdSe, the polar faces of CdS, compound contacts on any of these but Si and Ge, hole barriers, interface energies and the effect of changing the face are unchecked.", "properties": {"electron barrier": {"bar": "missed, with an error in a change of 0.42 eV, against a bar of 0.40 and 1.50 for predicting no change, once two partly finished cases are counted", "least_change_taken_as_resolved": "0.45 eV"}}, "failed": {"a barrier's change between two contacts on one III–V crystal": "an error in a change of 0.22 eV, against a bar of 0.40 and 0.17 for predicting no change", "a barrier's change between two nitrides or other such compounds on Si or Ge": "an error in a change of 0.36 eV, against a bar of 0.40 and 0.26 for predicting no change"}}, "notes": ["with one cell, the barrier is that of the arrangement found, and another search could give a different one", "every interface is clean and at 0 K; the search lets the outer 3 to 4 Å of each crystal mix, which for a reactive metal can take up most or all of the contact, as that may be only 11 Å thick", "the search is short and can miss the lowest arrangement, and the barriers have no image lowering or band bending", "the k-mesh is shifted to leave out the zone's centre, so states at a band's very edge aren't sampled; a negative barrier means that the Fermi level lies in the band, and its size is rough", "VASP supplied the band edges' small steps from the k-mesh to the true extrema, and the spin–orbit shift", "the two mixed elements' chemical potentials differ as the energies of formation of InP and GaP do, or as nearly as the contact allows", "InGaP₂ is an ordered crystal, which stands for the alloy with equal parts"], "caution": "Some of these results are doubtful; see the notes after them.", "electron_barrier_eV": 0.78, "hole_barrier_eV": 0.96, "hse06_band_gap_eV": 1.73, "interface_energy_J_per_m2": 0.78, "interface_energy_with_no_reservoir_J_per_m2": 1.29, "values_are": "means over the cells", "cells_without_a_result": 0, "barrier_standard_error_eV": 0.14, "barrier_standard_error_is": "from the 0.14 eV by which such a contact's cells usually scatter", "chemical_potentials_against_the_elements_eV": {"In": -0.35, "Ga": -0.64, "P": -0.35, "Mo": -0.22, "Si": -0.66}, "cells": [{"contact_face": "(110)", "contact_strains_percent": [0.4, -5.4], "area_angstrom2": 96.1, "formula": "Ga24In24Mo72P54Si18", "electron_barrier_eV": 0.78, "hole_barrier_eV": 0.96, "interface_energy_J_per_m2": 0.78, "k_mesh": [4, 2, 1], "largest_force_eV_per_angstrom": 0.093, "relaxation_settled": true, "thickest_mixed_layer_angstrom": 0.0, "contact_atoms": 90, "contact_atoms_over_3.6_angstrom_from_the_semiconductors": 54, "structure_from_the_learned_potential": {"lattice_angstrom": [[8.004, 0.0, 0.0], [0.0, 12.006, 0.0], [0.687, -1.966, 37.786]], "species": ["Si", "Si", "Si", "Si", "Si", "Si", "Mo", "Mo", "Mo", "Mo", "Mo", "Mo", "Mo", "Mo", "Mo", "Mo", "Mo", "Mo", "Mo", "Mo", "Mo", "Mo", "Mo", "Mo", "P", "P", "P", "P", "P", "P", "In", "In", "In", "In", "In", "In", "P", "P", "P", "P", "P", "P", "Ga", "Ga", "Ga", "Ga", "Ga", "Ga", "P", "P", "P", "P", "P", "P", "In", "In", "In", "In", "In", "In", "P", "P", "P", "P", "P", "P", "Ga", "Ga", "Ga", "Ga", "Ga", "Ga", "P", "P", "P", "P", "P", "P", "In", "In", "In", "In", "In", "In", "P", "P", "P", "P", "P", "P", "Ga", "Ga", "Ga", "Ga", "Ga", "Ga", "P", "P", "P", "P", "P", "P", "In", "In", "In", "In", "In", "In", "P", "P", "P", "P", "P", "P", "Ga", "Ga", "Ga", "Ga", "Ga", "Ga", "P", "P", "P", "P", "P", "P", "Mo", "Mo", "Mo", "Mo", "Mo", "Mo", "Mo", "Mo", "Mo", "Mo", "Mo", "Mo", "Mo", "Mo", "Mo", "Mo", "Mo", "Mo", "Si", "Si", "Si", "Si", "Si", "Si", "Mo", "Mo", "Mo", "Mo", "Mo", "Mo", "Mo", "Mo", "Mo", "Mo", "Mo", "Mo", "Mo", "Mo", "Mo", "Mo", "Mo", "Mo", "Si", "Si", "Si", "Si", "Si", "Si", "Mo", "Mo", "Mo", "Mo", "Mo", "Mo", "Mo", "Mo", "Mo", "Mo", "Mo", "Mo", "Mo", "Mo", "Mo", "Mo", "Mo", "Mo"], "cartesian_positions_angstrom": [[2.003, 9.978, -15.351], [5.977, 9.965, -15.35], [3.306, 1.978, -15.322], [7.33, 1.971, -15.311], [4.674, 5.961, -15.324], [0.652, 5.968, -15.309], [3.935, 11.429, -14.451], [1.368, 0.506, -14.452], [4.041, 8.509, -14.453], [6.609, 7.427, -14.448], [6.719, 4.509, -14.417], [1.26, 3.425, -14.414], [7.993, 9.971, -13.661], [6.638, 11.952, -13.651], [5.298, 1.947, -13.622], [1.342, 7.983, -13.648], [2.684, 5.987, -13.619], [3.99, 3.964, -13.582], [2.498, 10.356, -12.58], [5.478, 9.589, -12.582], [8.215, 5.628, -12.545], [7.762, 2.305, -12.544], [5.242, 6.41, -12.545], [2.737, 1.526, -12.545], [7.304, 7.944, -12.137], [0.674, 12.002, -12.139], [4.584, 11.9, -12.071], [6.03, 4.069, -12.084], [1.945, 3.868, -12.081], [3.396, 8.044, -12.068], [1.823, 6.11, -10.149], [6.184, 1.858, -10.131], [5.946, 9.929, -9.894], [5.878, 6.155, -9.859], [2.054, 10.075, -9.888], [2.121, 1.833, -9.861], [-0.081, 6.019, -8.353], [3.799, 5.994, -8.407], [4.2, 2.018, -8.409], [8.001, 10.013, -8.362], [0.084, 2.0, -8.345], [4.002, 10.009, -8.247], [0.067, 0.015, -7.015], [0.004, 4.01, -7.028], [-0.065, 8.003, -7.018], [4.094, 12.042, -7.01], [4.005, 4.008, -7.061], [3.912, 7.976, -7.01], [6.076, 0.003, -5.707], [6.0, 4.009, -5.732], [5.938, 7.994, -5.723], [2.069, 12.016, -5.723], [2.013, 3.996, -5.732], [1.93, 8.001, -5.707], [6.003, 10.005, -4.164], [6.003, 2.001, -4.164], [6.003, 6.003, -4.164], [2.001, 10.005, -4.164], [2.001, 2.001, -4.164], [2.001, 6.003, -4.164], [8.004, 10.005, -2.616], [0.0, 2.001, -2.616], [0.0, 6.003, -2.616], [4.002, 10.005, -2.616], [4.002, 2.001, -2.616], [4.002, 6.003, -2.616], [0.0, 0.0, -1.308], [0.0, 4.002, -1.308], [0.0, 8.004, -1.308], [4.002, 12.006, -1.308], [4.002, 4.002, -1.308], [4.002, 8.004, -1.308], [6.003, 0.0, 0.0], [6.003, 4.002, 0.0], [6.003, 8.004, 0.0], [2.001, 12.006, 0.0], [2.001, 4.002, 0.0], [2.001, 8.004, 0.0], [6.003, 10.005, 1.549], [6.003, 2.001, 1.549], [6.003, 6.003, 1.549], [2.001, 10.005, 1.549], [2.001, 2.001, 1.549], [2.001, 6.003, 1.549], [8.004, 10.005, 3.098], [0.0, 2.001, 3.098], [0.0, 6.003, 3.098], [4.002, 10.005, 3.098], [4.002, 2.001, 3.098], [4.002, 6.003, 3.098], [0.0, 0.0, 4.406], [0.0, 4.002, 4.406], [0.0, 8.004, 4.406], [4.002, 12.006, 4.406], [4.002, 4.002, 4.406], [4.002, 8.004, 4.406], [6.004, -0.008, 5.77], [6.009, 4.015, 5.722], [5.998, 7.984, 5.722], [2.001, 12.0, 5.677], [1.996, 3.984, 5.688], [2.006, 8.01, 5.69], [1.996, 5.996, 7.21], [1.973, 1.974, 7.226], [2.025, 10.022, 7.228], [6.002, 6.001, 7.315], [6.021, 2.041, 7.308], [5.982, 9.954, 7.313], [3.95, 2.03, 8.792], [0.05, 9.942, 8.796], [3.959, 5.99, 8.825], [0.037, 5.981, 8.832], [0.04, 2.007, 8.901], [3.958, 9.974, 8.904], [3.341, 7.927, 10.111], [7.897, 11.929, 10.124], [0.652, 4.042, 10.128], [4.119, 0.051, 10.128], [0.373, 7.969, 10.19], [3.647, 4.001, 10.19], [6.579, 1.945, 12.178], [5.441, 10.066, 12.184], [2.714, 1.988, 12.22], [1.304, 10.024, 12.218], [0.048, 6.046, 12.235], [3.966, 5.968, 12.232], [2.149, 7.683, 12.45], [1.862, 4.325, 12.454], [4.783, 3.624, 12.615], [7.235, 8.39, 12.619], [7.493, 11.656, 12.636], [4.523, 0.354, 12.639], [7.342, 3.99, 13.672], [4.681, 8.018, 13.674], [6.01, 6.002, 13.69], [0.666, 1.994, 13.701], [3.35, 10.011, 13.702], [2.009, 0.002, 13.742], [0.624, 9.445, 14.508], [3.39, 2.567, 14.511], [3.259, 5.476, 14.506], [0.754, 6.534, 14.509], [5.955, 1.464, 14.54], [6.062, 10.55, 14.543], [2.673, 8.014, 15.389], [1.344, 3.998, 15.393], [5.331, 4.018, 15.391], [6.69, 7.996, 15.391], [8.001, 0.004, 15.421], [4.02, 0.006, 15.421], [4.664, 6.503, 16.243], [7.335, 2.511, 16.262], [2.005, 10.506, 16.273], [4.682, 9.497, 16.262], [7.352, 5.502, 16.246], [2.01, 1.504, 16.276], [3.341, 4.005, 17.172], [6.01, 0.003, 17.187], [0.674, 8.003, 17.168], [2.008, 6.003, 17.187], [4.673, 2.004, 17.19], [7.347, 10.005, 17.185], [6.006, 7.494, 18.035], [0.668, 3.499, 18.049], [3.338, 11.5, 18.052], [3.345, 8.508, 18.044], [6.01, 4.509, 18.044], [0.676, 0.514, 18.055], [8.009, 6.004, 18.921], [2.675, 2.008, 18.94], [5.343, 10.009, 18.927], [4.012, 6.004, 18.924], [6.676, 2.007, 18.939], [1.342, 10.009, 18.929], [2.011, 4.505, 19.813], [4.677, 0.511, 19.824], [7.344, 8.508, 19.802], [2.005, 7.495, 19.806], [4.673, 3.494, 19.82], [7.339, 11.504, 19.818], [0.674, 2.002, 20.693], [3.34, 10.007, 20.673], [6.011, 6.002, 20.671], [7.346, 4.002, 20.694], [2.005, 0.001, 20.696], [4.676, 8.004, 20.68], [3.35, 5.494, 21.594], [6.016, 1.499, 21.616], [0.671, 9.502, 21.582], [0.674, 6.503, 21.583], [3.334, 2.504, 21.617], [6.0, 10.512, 21.594]]}, "structure_relaxed_in_r2scan": {"lattice_angstrom": [[8.004, 0.0, 0.0], [0.0, 12.006, 0.0], [0.676, -1.96, 37.891]], "species": ["Si", "Si", "Si", "Si", "Si", "Si", "Mo", "Mo", "Mo", "Mo", "Mo", "Mo", "Mo", "Mo", "Mo", "Mo", "Mo", "Mo", "Mo", "Mo", "Mo", "Mo", "Mo", "Mo", "P", "P", "P", "P", "P", "P", "In", "In", "In", "In", "In", "In", "P", "P", "P", "P", "P", "P", "Ga", "Ga", "Ga", "Ga", "Ga", "Ga", "P", "P", "P", "P", "P", "P", "In", "In", "In", "In", "In", "In", "P", "P", "P", "P", "P", "P", "Ga", "Ga", "Ga", "Ga", "Ga", "Ga", "P", "P", "P", "P", "P", "P", "In", "In", "In", "In", "In", "In", "P", "P", "P", "P", "P", "P", "Ga", "Ga", "Ga", "Ga", "Ga", "Ga", "P", "P", "P", "P", "P", "P", "In", "In", "In", "In", "In", "In", "P", "P", "P", "P", "P", "P", "Ga", "Ga", "Ga", "Ga", "Ga", "Ga", "P", "P", "P", "P", "P", "P", "Mo", "Mo", "Mo", "Mo", "Mo", "Mo", "Mo", "Mo", "Mo", "Mo", "Mo", "Mo", "Mo", "Mo", "Mo", "Mo", "Mo", "Mo", "Si", "Si", "Si", "Si", "Si", "Si", "Mo", "Mo", "Mo", "Mo", "Mo", "Mo", "Mo", "Mo", "Mo", "Mo", "Mo", "Mo", "Mo", "Mo", "Mo", "Mo", "Mo", "Mo", "Si", "Si", "Si", "Si", "Si", "Si", "Mo", "Mo", "Mo", "Mo", "Mo", "Mo", "Mo", "Mo", "Mo", "Mo", "Mo", "Mo", "Mo", "Mo", "Mo", "Mo", "Mo", "Mo"], "cartesian_positions_angstrom": [[2.024, 9.98, -15.413], [5.969, 9.948, -15.415], [3.303, 1.964, -15.376], [7.354, 1.983, -15.372], [4.694, 5.958, -15.376], [0.642, 5.942, -15.371], [3.948, 11.432, -14.487], [1.366, 0.493, -14.484], [4.045, 8.494, -14.489], [6.627, 7.43, -14.481], [6.718, 4.487, -14.432], [1.281, 3.437, -14.433], [7.999, 9.964, -13.714], [6.64, 11.95, -13.707], [5.304, 1.944, -13.671], [1.353, 7.979, -13.704], [2.692, 5.98, -13.67], [3.997, 3.962, -13.642], [2.47, 10.315, -12.62], [5.526, 9.617, -12.618], [8.297, 5.673, -12.592], [7.701, 2.248, -12.593], [5.249, 6.366, -12.579], [2.749, 1.556, -12.579], [7.32, 7.95, -12.193], [0.675, 11.98, -12.195], [4.568, 11.902, -12.139], [6.032, 4.033, -12.112], [1.963, 3.89, -12.111], [3.431, 8.03, -12.137], [1.694, 6.041, -10.075], [6.31, 1.923, -10.067], [5.935, 9.899, -9.905], [5.808, 6.124, -9.885], [2.068, 10.088, -9.903], [2.196, 1.847, -9.885], [-0.179, 5.996, -8.305], [3.745, 5.98, -8.403], [4.258, 2.024, -8.405], [8.003, 10.008, -8.38], [0.182, 2.014, -8.306], [4.002, 10.007, -8.246], [0.086, 0.003, -7.022], [0.0, 4.004, -6.991], [-0.088, 8.006, -7.023], [4.106, 12.048, -7.02], [4.002, 4.002, -7.06], [3.894, 7.965, -7.02], [6.089, 0.002, -5.711], [5.989, 4.005, -5.715], [5.918, 7.998, -5.722], [2.083, 12.012, -5.721], [2.016, 3.999, -5.715], [1.912, 8.002, -5.711], [6.003, 10.005, -4.164], [6.003, 2.001, -4.164], [6.003, 6.003, -4.164], [2.001, 10.005, -4.164], [2.001, 2.001, -4.164], [2.001, 6.003, -4.164], [8.004, 10.005, -2.616], [0.0, 2.001, -2.616], [0.0, 6.003, -2.616], [4.002, 10.005, -2.616], [4.002, 2.001, -2.616], [4.002, 6.003, -2.616], [0.0, 0.0, -1.308], [0.0, 4.002, -1.308], [0.0, 8.004, -1.308], [4.002, 12.006, -1.308], [4.002, 4.002, -1.308], [4.002, 8.004, -1.308], [6.003, 0.0, 0.0], [6.003, 4.002, 0.0], [6.003, 8.004, 0.0], [2.001, 12.006, 0.0], [2.001, 4.002, 0.0], [2.001, 8.004, 0.0], [6.003, 10.005, 1.549], [6.003, 2.001, 1.549], [6.003, 6.003, 1.549], [2.001, 10.005, 1.549], [2.001, 2.001, 1.549], [2.001, 6.003, 1.549], [8.004, 10.005, 3.098], [0.0, 2.001, 3.098], [0.0, 6.003, 3.098], [4.002, 10.005, 3.098], [4.002, 2.001, 3.098], [4.002, 6.003, 3.098], [0.0, 0.0, 4.406], [0.0, 4.002, 4.406], [0.0, 8.004, 4.406], [4.002, 12.006, 4.406], [4.002, 4.002, 4.406], [4.002, 8.004, 4.406], [6.004, -0.004, 5.757], [6.012, 4.017, 5.726], [5.995, 7.986, 5.725], [2.001, 12.004, 5.672], [1.993, 3.99, 5.691], [2.009, 8.013, 5.692], [1.999, 6.0, 7.209], [1.959, 1.972, 7.217], [2.043, 10.03, 7.219], [6.003, 6.002, 7.316], [6.064, 2.035, 7.297], [5.944, 9.964, 7.3], [3.969, 2.007, 8.725], [0.034, 9.99, 8.731], [3.959, 5.979, 8.823], [0.042, 6.019, 8.826], [0.065, 2.04, 8.92], [3.937, 9.959, 8.922], [3.213, 7.892, 10.085], [7.875, 11.93, 10.094], [0.786, 4.105, 10.089], [4.138, 0.07, 10.093], [0.128, 8.042, 10.175], [3.903, 3.955, 10.168], [6.549, 1.942, 12.212], [5.463, 10.065, 12.212], [2.726, 2.015, 12.238], [1.284, 9.99, 12.236], [0.066, 6.041, 12.246], [3.94, 5.966, 12.246], [2.181, 7.672, 12.505], [1.824, 4.332, 12.507], [4.784, 3.652, 12.605], [7.228, 8.358, 12.61], [7.516, 11.668, 12.633], [4.496, 0.338, 12.63], [7.324, 3.991, 13.704], [4.688, 8.014, 13.702], [6.005, 6.001, 13.71], [0.657, 1.999, 13.709], [3.353, 10.009, 13.71], [2.005, 0.002, 13.745], [0.632, 9.455, 14.519], [3.379, 2.553, 14.52], [3.274, 5.478, 14.511], [0.731, 6.525, 14.512], [5.963, 1.474, 14.54], [6.053, 10.533, 14.54], [2.657, 7.996, 15.432], [1.351, 4.009, 15.436], [5.314, 4.002, 15.439], [6.699, 8.005, 15.434], [7.986, -0.011, 15.451], [4.03, 0.01, 15.452], [4.66, 6.499, 16.294], [7.332, 2.5, 16.307], [2.004, 10.502, 16.304], [4.682, 9.504, 16.306], [7.352, 5.505, 16.292], [2.006, 1.507, 16.305], [3.337, 4.0, 17.209], [6.009, 0.0, 17.221], [0.672, 8.004, 17.206], [2.003, 6.001, 17.23], [4.671, 2.001, 17.229], [7.345, 10.006, 17.226], [6.006, 7.494, 18.071], [0.662, 3.495, 18.088], [3.336, 11.495, 18.086], [3.344, 8.509, 18.078], [6.008, 4.51, 18.081], [0.678, 0.519, 18.087], [8.006, 6.0, 18.962], [2.672, 2.005, 18.973], [5.34, 10.007, 18.968], [4.009, 5.999, 18.962], [6.673, 2.002, 18.977], [1.338, 10.007, 18.965], [2.007, 4.504, 19.852], [4.669, 0.515, 19.862], [7.34, 8.514, 19.845], [2.007, 7.492, 19.847], [4.676, 3.489, 19.857], [7.339, 11.505, 19.854], [0.672, 2.001, 20.724], [3.338, 10.009, 20.71], [6.01, 5.999, 20.709], [7.344, 4.002, 20.742], [2.003, 0.003, 20.738], [4.673, 8.003, 20.72], [3.351, 5.492, 21.623], [6.018, 1.506, 21.651], [0.672, 9.51, 21.619], [0.673, 6.498, 21.617], [3.327, 2.499, 21.652], [5.997, 10.516, 21.624]]}}], "notes_on_the_results": {"notes": ["in cell 1 the two interfaces together are rich in the semiconductor's anions, as the search could choose among a face's endings and add atoms; a real contact with fewer to draw on could have another barrier", "the search could add or remove atoms at the chemical potentials given, as if from a reservoir, and the interface energy includes what that gained; had the two crystals been their only source, with pure elements left over or the alloy's proportions shifted, the same cells would give 1.29 J/m², or less if those elements reacted in turn", "along (001) this ordered alloy is a stack of pure planes, and the search tried only three of each face's four endings, so which parent compound's layer meets the contact, and a surplus of up to a plane, may come from that limit or from only a slight preference"]}, "run_times": ["structure search with the learned potential PET-MAD (192 atoms): 675 s on 16 vCPUs (Intel Xeon).", "r²SCAN relaxation in our DFT code (192 atoms): 281 s on 16 vCPUs (AMD EPYC).", "r²SCAN single point in our DFT code (192 atoms): 1,329 s on 16 vCPUs (Intel Xeon)."]}